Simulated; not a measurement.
{"formula": "SrAl2Sb2O7", "space_group": "R32", "property": "point defect", "of": {"defect": "O vacancy", "site": ["O", "18f", -0.0002, 0.613, 0.0672]}, "method": {"name": "DD-RSH-CAM supercell at one k-point, with the atoms held where r²SCAN left them after a search in PBEsol, and corrected for its size", "program": "VASP 6.6.1, with our DFT code for the band gap and the permittivities, and pydefect 0.10.1 for the correction", "known_error": "Seven anion vacancies' levels were 0.2 eV from measured ones on average."}, "notes": ["VASP then ran DD-RSH-CAM on three of the defect's structures and on the perfect cell, with the atoms held. Those are the states that were stable in r²SCAN or might become so, and the hybrid hasn't tested any other charge. The valence-band top is the perfect cell's highest level, moved by r²SCAN's step from its k-point to the true top, and the gap of 5.7 eV is DD-RSH-CAM's by our DFT code. These values leave out spin–orbit coupling, which hardly changes the ground state's gap. DD-RSH-CAM's share of exact exchange falls from 100% at short range to 30% at long range, which is the inverse of the crystal's electronic permittivity, and is half way between at 0.4 Å.", "The remaining notes are on the crystal's structure and ground state.", "The gap in r²SCAN is typically 20 to 30% too narrow, by our tests."], "caution": "Some of these results are doubtful; see the notes after them.", "structure": {"cell": {"a": 5.36, "c": 23.355}, "sites": [["Sr", "3a", 0, 0, 0], ["Al", "6c", 0, 0, 0.4263], ["Sb", "6c", 0, 0, 0.2214], ["O", "3b", 0, 0, 0.5], ["O", "18f", -0.0002, 0.613, 0.0672]], "relaxed_in": "r²SCAN", "starting_structure": "a calculated one, made by putting other elements into a structure from the Materials Project or the Crystallography Open Database and relaxing it with the learned potential PET-OMat"}, "values": {"host_band_gap_eV": 5.68, "stable_charges": [2, 1, 0], "further_charges_may_be_stable": true, "transition_levels": [{"charges": "+2/+1", "above_valence_band_eV": 2.6, "below_conduction_band_eV": 3.09}, {"charges": "+1/0", "above_valence_band_eV": 2.67, "below_conduction_band_eV": 3.01}]}, "ground_state": {"method": "r²SCAN", "program": "our DFT code", "energy_above_hull_meV_per_atom": 25, "magnetic_order": "none"}, "notes_on_the_results": {"notes": ["Charges from +2 to 0 were calculated, in a supercell of 48 atoms whose images lie 9.9 Å apart. There, at one mean-value k-point, away from Γ, VASP relaxed eight defect structures with PBEsol, and then, with r²SCAN, the best at each charge that the defect held. A relaxation stops, often at its first step in the second functional, once it is predicted to gain under 4 meV more in the first or 8 meV in the second, and that gain is counted. One that runs out of steps may have up to 50 meV left. The size correction (after Kumagai and Oba) uses a static permittivity of 6.0 to 8.8 by axis. Of two sites it is on the one that is lowest at a charge of +2, by 0.62 eV in PBEsol. Its other charges were started only there, and on another site its levels may differ.", "As the Fermi level rises through the gap, the defect's charge goes from +2 to +1, then 0. (+2/+1) lies 2.60 eV above the valence-band top and 3.09 eV below the conduction-band bottom. (+1/0) lies 2.67 eV above the valence-band top and 3.01 eV below the conduction-band bottom. No negative state was found to be stable in the gap.", "Counting from the valence-band top, the study from r²SCAN's energies, in HSE06's gap of 4.4 eV, has (+2/+1) at 1.56 eV; (+1/0) at 1.76 eV. That puts (+2/+1) 2.82 eV and (+1/0) 2.62 eV below HSE06's conduction-band bottom.", "At a charge of +2, its nearest Al (at first 1.77 Å away) moves about 0.45 Å outwards, and its nearest Sb (at first 1.96 Å away) moves about 0.55 Å outwards. At a charge of +1, with one unpaired electron and 62% of the atoms' spin on one Sb, its nearest Al (at first 1.77 Å away) moves about 0.15 Å outwards, and its nearest Sb (at first 1.96 Å away) moves about 0.1 Å inwards. At a charge of 0, its nearest Al (at first 1.77 Å away) moves about 0.05 Å inwards, and its nearest Sb (at first 1.96 Å away) moves about 0.1 Å inwards.", "At a charge of +2, DD-RSH-CAM leaves a force of 1.7 eV/Å, net of any in the perfect cell, on an atom, so that state might gain up to some tenths of an eV by relaxing.", "No run was made at a negative charge, since the search stops where PBEsol shows no level of the defect's own for more electrons, so such a state isn't ruled out.", "The charge +1 is stable by only 0.03 eV, which is within this method's error, so it may not be stable at all. In our tests on nine oxides of Zn, Cd or main-group metals, DD-RSH-CAM's gap was always wider than the measured one, by 0.7 eV on average. So this gap may be too wide, and levels may lie nearer one edge or both than is given."]}, "run_times": {"this_property": ["Our DFT code, r²SCAN DFPT permittivity and Born charges with their ground state (12 atoms, 49 k-points, further k-points of its own for the field's response): 13 s on 4 vCPUs (Intel Xeon 6975P-C).", "Our DFT code, RPA@r²SCAN dielectric matrix at one q-point with its ground state (12 atoms, 4 k-points, 808 empty bands, 150 eV screening cutoff): 11 s on 16 vCPUs (Intel Xeon).", "Our DFT code, DD-RSH-CAM single point (12 atoms, 36 k-points): 20 s on 16 vCPUs (AMD EPYC).", "Our DFT code, r²SCAN single point (12 atoms, 49 k-points): 4 s on 4 vCPUs (AMD EPYC).", "Our DFT code, HSE06 single point (12 atoms, 36 k-points): 21 s on 16 vCPUs (AMD EPYC).", "Our DFT code, r²SCAN single point with band energies (12 atoms, 108 k-points, bands at 4 k-points): 11 s on 4 vCPUs (AMD EPYC).", "Our DFT code, r²SCAN DFPT Γ-point phonons, permittivity and Born charges with their ground state (12 atoms, 49 k-points, further k-points of its own for the field's response): 29 s on 16 vCPUs (AMD EPYC).", "pydefect, finite-size charge corrections, 9 runs: 2 to 3 s each on 4 vCPUs, summing to 20 s.", "Its runs, timed or not, include those on the perfect crystal, and the semilocal search for the defect's structures."]}}